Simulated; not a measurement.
{"formula": "Cs4PbBr6", "space_group": "R-3c", "property": "relaxed structure and ground state", "method": {"name": "PBEsol", "program": "dft", "in_general": "The crystal is relaxed with density functional theory in a plane-wave PAW code, using PBEsol, a GGA functional, with spin. DFT starts from a learned potential's guess (PET-MAD or PET-OMat) where that lies near the starting structure, and from the starting structure too where the guess goes far. A few collinear magnetic orders are tried wherever a moment survives, and the relaxation keeps the starting symmetry unless such an order lowers it. All this is at 0 K, for perfectly ordered crystals, without zero-point energy, spin–orbit coupling, a Hubbard U or long-range dispersion forces.", "caveats": ["Spin–orbit coupling, which is left out, may narrow this gap. In our tests on 186 insulators with lead, pooled over methods from PBE and r²SCAN to hybrids and G₀W₀, it took 0.3 eV off the gap in the median, and up to 1.4."]}, "structure": {"cell": {"a": 13.596, "c": 17.144}, "sites": [["Cs", "6a", 0, 0, 0.25], ["Cs", "18e", 0.3771, 0, 0.25], ["Pb", "6b", 0, 0, 0], ["Br", "36f", 0.0291, 0.1935, 0.3981]], "relaxed_in": "PBEsol", "starting_structure": "a measured one from the Crystallography Open Database", "before_relaxation": {"space_group": "R-3c", "cell": {"a": 13.722, "c": 17.299}, "sites": [["Cs", "6a", 0, 0, 0.25], ["Cs", "18e", 0.3751, 0, 0.25], ["Pb", "6b", 0, 0, 0], ["Br", "36f", 0.029, 0.1926, 0.3985]]}}, "values": {"volume_Å3_per_atom": 41.59, "density_g_per_cm3": 4.42, "formation_energy_eV_per_atom": -1.582, "band_gap_eV": 3.78, "least_direct_gap_eV": 3.78, "magnetic_order": "none"}, "measured": ["Measured at an unlisted temperature: a = 13.722 Å and c = 17.299 Å (Chemistry of Materials, 2017; COD 4002857). The relaxed volume is 2.7% smaller. In the measured cell, the relaxed fractional coordinates put every atom within 0.03 Å of its measured place."], "notes_on_the_results": {"notes": ["Relaxed Cs₄PbBr₆: space group R-3c, 22 atoms in the primitive cell, 41.59 Å³ per atom, 4.42 g/cm³", "Neighbours: Cs1 has 6 Br at 3.53 Å [distorted CsBr₆ trigonal prism]. Cs2 has 8 Br at 3.66 to 3.77 Å. Pb has 6 Br at 3.01 Å [PbBr₆ octahedron]. Br has 1 Pb at 3.01 Å and 5 Cs at 3.53 to 3.77 Å.", "Formation energy: −1.582 eV per atom, from bcc Cs (space group Im-3m), fcc Pb (space group Fm-3m) and solid Br₂ (space group Cmce).", "Magnetism: no moments survive from a start with parallel spins.", "Band gap (PBEsol): 3.78 eV, direct, at Γ. Spin–orbit coupling, which is left out, may narrow this gap. In our tests on 186 insulators with lead, pooled over methods from PBE and r²SCAN to hybrids and G₀W₀, it took 0.3 eV off the gap in the median, and up to 1.4."]}, "run_times": {"this_calculation": ["The learned potential PET-MAD, first guess at the structure, which DFT may not use (22 atoms): 13 s on 4 vCPUs (AMD EPYC).", "PBEsol single point (22 atoms, 3×3×3 k-mesh, spin-polarised): 57 s on 4 vCPUs (Intel Xeon).", "PBEsol relaxation, 2 runs (22 atoms): 10 s (3×3×3 k-mesh, 5 steps) and 12 s (54 k-points, 2 steps) on 16 vCPUs.", "PBEsol single point with band energies (22 atoms, 3×3×3 k-mesh, bands at 24 k-points): 11 s on 16 vCPUs (Intel Xeon).", "PBEsol single point with band energies (22 atoms, 3×3×3 k-mesh, bands at 6 k-points): 14 s on 4 vCPUs (Intel Xeon).", "Together these used 14 vCPU-minutes."]}}